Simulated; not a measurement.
{"formula": "MgAl2S4", "space_group": "Fd-3m", "property": "band gap", "method": {"name": "HSE06, without phonons or spin–orbit coupling, but for the values that name the coupling", "program": "dft", "known_error": "In our tests on 150 semiconductors to which it gave 1 to 4 eV, HSE06 missed the measured gap by 0.3 eV on average, and was up to about 1 eV too narrow in ionic ones."}, "notes": ["HSE06's band edges were sought on its k-mesh, at points where the ground state's bands lie at or near their edges, and where its own levels pointed to a narrower gap. So a place that symmetry doesn't fix is usually taken from those bands, and is only rough.", "Coordinates of k are in the reciprocal axes of the conventional cell."], "values": {"band_gap_eV": 3.49, "gap_type": "indirect", "valence_top_at": "near k = (0.4, 0.4, 0)", "conduction_bottom_at": "Γ", "least_direct_gap_eV": 3.53, "least_direct_gap_at": "Γ", "band_gap_with_spin_orbit_eV": 3.48}, "measured": ["Measured on MgAl2S4 (Pnma): band gap 4.33 eV (single crystal, 13 K, optical absorption).", "Measured on MgAl2S4 (Pnma): band gap 4.14 eV (single crystal, 300 K, optical energy gap).", "Measured on MgAl2S4 (Pnma): optical gap 4.33 eV (at 13 K, by optical absorption, on a single crystal)."], "structure": {"origin_choice": 2, "cell": {"a": 10.183}, "sites": [["Mg", "8a", 0.125, 0.125, 0.125], ["Al", "16d", 0.5, 0.5, 0.5], ["S", "32e", 0.2619, 0.2619, 0.2619]], "relaxed_in": "r²SCAN", "starting_structure": "a calculated one from the Alexandria database"}, "ground_state": {"method": "r²SCAN", "program": "dft", "energy_above_hull_meV_per_atom": 19, "band_gap_eV": 3.0, "magnetic_order": "none"}, "notes_on_the_results": {"notes": ["The gap with spin–orbit coupling is HSE06's, less the 0.01 eV that the coupling takes from the gap in r²SCAN on this structure.", "The remaining notes are on the crystal's structure and ground state.", "The crystal lies 19 meV per atom above another structure of this formula, a measured one (COD 1536643) in space group Pnma."]}, "run_times": {"this_property": ["HSE06 single point with band energies (14 atoms, 4×4×4 k-mesh, bands at 1 k-point): 10 s on 16 vCPUs (AMD EPYC).", "r²SCAN+SOC single point with band energies (14 atoms, 4×4×4 k-mesh, with a search for the band edges over many further k-points): 6 s on 16 vCPUs (AMD EPYC).", "Together these used 4.3 vCPU-minutes.", "Of these, the runs added for a study of the band edges with spin–orbit coupling (methods run: r²SCAN+SOC) used 96 vCPU-seconds.", "A calculation may also rest on runs that weren't added for it."]}}